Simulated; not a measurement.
{"series": "On surfaces of HfO₂ that end in a halide, a metal atom takes 3 C₂H₅ in exchange for the surface's halide", "what_changes": "the face or the site", "about": "These values are gathered from the members' own records, and the series may have further members that aren't given here. A pair of members is compared in the methods that have both. The methods disagree on it if two put it in opposite orders, each by more than any stated margin, and it's otherwise too close to tell if one is within that margin. Signs are counted likewise. A percentage is null where the mean size is within the margin. Agreement between methods doesn't show that they're right.", "quantities": [{"quantity": "the energy to take up the last ligand from its acid, in eV", "methods_and_checks": ["A model of a step in thermal atomic layer etching. Materials and reagents are varied systematically, so this pair needn't be a known or workable etch. Each value is the energy of its equation's right side less the left, so a large positive one is a very unfavourable step. What isn't in square brackets is a gas. Each gas is the one written molecule, though some would condense or form dimers, as those of Al and Ga do strongly. Plane-wave PAW DFT, with no zero-point terms. Learned potentials proposed the structures, r²SCAN+rVV10 converged them, and any other method is a single point on those. RPBE has no dispersion term, so can put a state that dispersion binds, as it does a large adsorbed molecule, far too high. This sort missed our check against the temperatures at which chlorosilanes and TiCl₄ begin to etch fluoride powders, which tests only an order. Over 17 cases, the energy of an atom's whole removal from one flat face in r²SCAN+rVV10 put 28 of 38 like pairs (74%) in the measured order, where the mark was 75% and chance gives 50%. Those cases rest on seven slabs, and no other ligand or sort of surface was tested. With two or more ligands on the atom, one search alone can miss a far lower form. "], "members": [{"member": "amorphous HfO₂ with 6.7 F per nm²", "note": "[Hf with 2 C₂H₅] + C₂H₆ → [Hf with 3 C₂H₅] + HF. It starts from a rebuilt surface, 0.21 eV below the prepared one in r²SCAN+rVV10, in which the Hf atom has 5 F and 1 O as neighbours. An O and an F beside that atom have traded sites. With 2 C₂H₅, 1 of the surface's own O has changed site. That state's energy includes this, on which the methods can differ much. With 3 C₂H₅, a ligand is mainly bonded to a neighbouring Hf atom. By a learned potential, the surface with 3 C₂H₅ on its Hf atom and 3 F fewer is metastable by about 0.5 eV. The whole face can rebuild to a lower form. Its own record lists a doubt.", "r²SCAN+rVV10": 2.73, "HSE06-D3(BJ)": 2.46, "rev-vdW-DF2": 2.66, "RPBE": 2.95, "ωB97M-V": 2.64}, {"member": "chlorinated monoclinic HfO₂(-111), with 9.2 Cl per nm²", "note": "[Hf with 2 C₂H₅] + C₂H₆ → [Hf with 3 C₂H₅] + HCl. It starts from a rebuilt surface, 0.76 eV below the prepared one in r²SCAN+rVV10, in which the Hf atom has already come out onto the surface, 3.2 Å from its site, and has 5 Cl and 1 O as neighbours. Some O and Cl have also changed sites. With 2 C₂H₅, a form with a ligand on a neighbouring atom may lie lower. Its own record lists a doubt.", "r²SCAN+rVV10": 2.53, "HSE06-D3(BJ)": 2.48, "rev-vdW-DF2": 2.44, "RPBE": 2.78, "ωB97M-V": 2.48}, {"member": "fluorinated monoclinic HfO₂(-111), with 18.3 F per nm²", "note": "[Hf with 2 C₂H₅] + C₂H₆ → [Hf with 3 C₂H₅] + HF. It starts from a rebuilt surface, 1.19 eV below the prepared one in r²SCAN+rVV10, in which the Hf atom has already come out onto the surface, 6.3 Å from its site, and has 6 F as neighbours. An O and an F have also traded sites 8 Å from that atom, which gives 0.2 eV of that gain. With 2 C₂H₅, a form with a ligand on a neighbouring atom may lie lower. With 2 C₂H₅, 1 of the surface's own O has changed site. That state's energy includes this, on which the methods can differ much. With 2 C₂H₅, the Hf atom has moved 6.4 Å from its place in the rebuilt surface. With 3 C₂H₅, a form with a ligand on a neighbouring atom may lie lower. With 3 C₂H₅, 1 of the surface's own O has changed site. That state's energy includes this, on which the methods can differ much. With 3 C₂H₅, the Hf atom has moved 6.4 Å from its place in the rebuilt surface. The whole face can rebuild to a lower form. Its own record lists a doubt.", "r²SCAN+rVV10": 2.65, "HSE06-D3(BJ)": 2.43, "rev-vdW-DF2": 2.54, "RPBE": 3.04, "ωB97M-V": 2.57}], "agreement": {"margin": 0.03, "all methods but RPBE": {"on_each_member's_sign": {"agree": 3, "disagree": 0}, "on_each_pair's_order": {"agree": 0, "disagree": 1, "too_close_to_tell": 2}}, "all methods": {"on_each_member's_sign": {"agree": 3, "disagree": 0}, "on_each_pair's_order": {"agree": 0, "disagree": 2, "too_close_to_tell": 1}}, "HSE06-D3(BJ) against r²SCAN+rVV10": {"on_each_member's_sign": {"agree": 3, "disagree": 0}, "on_each_pair's_order": {"agree": 0, "disagree": 1, "too_close_to_tell": 2}, "mean_difference": -0.18, "mean_absolute_difference_as_percent_of_the_mean_size": 6.8, "mean_absolute_difference_in_changes_between_members_as_percent_of_their_mean_size": 110.0}, "rev-vdW-DF2 against r²SCAN+rVV10": {"on_each_member's_sign": {"agree": 3, "disagree": 0}, "on_each_pair's_order": {"agree": 3, "disagree": 0}, "mean_difference": -0.09, "mean_absolute_difference_as_percent_of_the_mean_size": 3.4, "mean_absolute_difference_in_changes_between_members_as_percent_of_their_mean_size": 20.0}, "ωB97M-V against r²SCAN+rVV10": {"on_each_member's_sign": {"agree": 3, "disagree": 0}, "on_each_pair's_order": {"agree": 3, "disagree": 0}, "mean_difference": -0.0733, "mean_absolute_difference_as_percent_of_the_mean_size": 2.8, "mean_absolute_difference_in_changes_between_members_as_percent_of_their_mean_size": 20.0}, "RPBE against r²SCAN+rVV10": {"on_each_member's_sign": {"agree": 3, "disagree": 0}, "on_each_pair's_order": {"agree": 2, "disagree": 1}, "mean_difference": 0.287, "mean_absolute_difference_as_percent_of_the_mean_size": 10.9, "mean_absolute_difference_in_changes_between_members_as_percent_of_their_mean_size": 85.0}}}, {"quantity": "the energy for the atom to leave with its ligands, in eV", "methods_and_checks": ["A model of a step in thermal atomic layer etching. Materials and reagents are varied systematically, so this pair needn't be a known or workable etch. Each value is the energy of its equation's right side less the left, so a large positive one is a very unfavourable step. What isn't in square brackets is a gas. Each gas is the one written molecule, though some would condense or form dimers, as those of Al and Ga do strongly. Plane-wave PAW DFT, with no zero-point terms. Learned potentials proposed the structures, r²SCAN+rVV10 converged them, and any other method is a single point on those. RPBE has no dispersion term, so can put a state that dispersion binds, as it does a large adsorbed molecule, far too high. This sort missed our check against the temperatures at which chlorosilanes and TiCl₄ begin to etch fluoride powders, which tests only an order. Over 17 cases, the energy of an atom's whole removal from one flat face in r²SCAN+rVV10 put 28 of 38 like pairs (74%) in the measured order, where the mark was 75% and chance gives 50%. Those cases rest on seven slabs, and no other ligand or sort of surface was tested. With two or more ligands on the atom, one search alone can miss a far lower form. "], "members": [{"member": "amorphous HfO₂ with 6.7 F per nm²", "note": "[Hf with 3 C₂H₅] → [vacancy] + HfF(C₂H₅)₃. It starts from a rebuilt surface, 0.21 eV below the prepared one in r²SCAN+rVV10, in which the Hf atom has 5 F and 1 O as neighbours. An O and an F beside that atom have traded sites. With 3 C₂H₅, a ligand is mainly bonded to a neighbouring Hf atom. Around the vacancy, 1 of the surface's own O has changed site. That state's energy includes this, on which the methods can differ much. By a learned potential, the surface with 3 C₂H₅ on its Hf atom and 3 F fewer is metastable by about 0.5 eV. The whole face can rebuild to a lower form. Its own record lists a doubt.", "r²SCAN+rVV10": 3.98, "HSE06-D3(BJ)": 3.9, "rev-vdW-DF2": 3.1, "RPBE": 0.53, "ωB97M-V": 4.23}, {"member": "chlorinated monoclinic HfO₂(-111), with 9.2 Cl per nm²", "note": "[Hf with 3 C₂H₅] → [vacancy] + HfCl(C₂H₅)₃. It starts from a rebuilt surface, 0.76 eV below the prepared one in r²SCAN+rVV10, in which the Hf atom has already come out onto the surface, 3.2 Å from its site, and has 5 Cl and 1 O as neighbours. Some O and Cl have also changed sites. Around the vacancy, 1 of the surface's own O has changed site. That state's energy includes this, on which the methods can differ much. Its own record lists a doubt.", "r²SCAN+rVV10": 2.28, "HSE06-D3(BJ)": 2.53, "rev-vdW-DF2": 1.85, "RPBE": -0.4, "ωB97M-V": 2.55}, {"member": "fluorinated monoclinic HfO₂(-111), with 18.3 F per nm²", "note": "[Hf with 3 C₂H₅] → [vacancy] + HfF(C₂H₅)₃. It starts from a rebuilt surface, 1.19 eV below the prepared one in r²SCAN+rVV10, in which the Hf atom has already come out onto the surface, 6.3 Å from its site, and has 6 F as neighbours. An O and an F have also traded sites 8 Å from that atom, which gives 0.2 eV of that gain. With 3 C₂H₅, a form with a ligand on a neighbouring atom may lie lower. With 3 C₂H₅, 1 of the surface's own O has changed site. That state's energy includes this, on which the methods can differ much. With 3 C₂H₅, the Hf atom has moved 6.4 Å from its place in the rebuilt surface. The whole face can rebuild to a lower form. Its own record lists a doubt.", "r²SCAN+rVV10": 2.91, "HSE06-D3(BJ)": 2.7, "rev-vdW-DF2": 2.06, "ωB97M-V": 3.05}]}, {"quantity": "the energy of the whole removal from this site, in eV", "methods_and_checks": ["A model of a step in thermal atomic layer etching. Materials and reagents are varied systematically, so this pair needn't be a known or workable etch. Each value is the energy of its equation's right side less the left, so a large positive one is a very unfavourable step. What isn't in square brackets is a gas. Each gas is the one written molecule, though some would condense or form dimers, as those of Al and Ga do strongly. Plane-wave PAW DFT, with no zero-point terms. Learned potentials proposed the structures, r²SCAN+rVV10 converged them, and any other method is a single point on those. RPBE has no dispersion term, so can put a state that dispersion binds, as it does a large adsorbed molecule, far too high. This sort missed our check against the temperatures at which chlorosilanes and TiCl₄ begin to etch fluoride powders, which tests only an order. Over 17 cases, the energy of an atom's whole removal from one flat face in r²SCAN+rVV10 put 28 of 38 like pairs (74%) in the measured order, where the mark was 75% and chance gives 50%. Those cases rest on seven slabs, and no other ligand or sort of surface was tested. With two or more ligands on the atom, one search alone can miss a far lower form. "], "members": [{"member": "amorphous HfO₂ with 6.7 F per nm²", "note": "[surface] + 3 C₂H₆ → [vacancy] + HfF(C₂H₅)₃ + 3 HF. It starts from a rebuilt surface, 0.21 eV below the prepared one in r²SCAN+rVV10, in which the Hf atom has 5 F and 1 O as neighbours. An O and an F beside that atom have traded sites. Around the vacancy, 1 of the surface's own O has changed site. That state's energy includes this, on which the methods can differ much. The whole face can rebuild to a lower form. Its own record lists a doubt.", "r²SCAN+rVV10": 12.0, "HSE06-D3(BJ)": 11.4, "rev-vdW-DF2": 10.92, "RPBE": 9.44, "ωB97M-V": 11.98}, {"member": "chlorinated monoclinic HfO₂(-111), with 9.2 Cl per nm²", "note": "[surface] + 3 C₂H₆ → [vacancy] + HfCl(C₂H₅)₃ + 3 HCl. It starts from a rebuilt surface, 0.76 eV below the prepared one in r²SCAN+rVV10, in which the Hf atom has already come out onto the surface, 3.2 Å from its site, and has 5 Cl and 1 O as neighbours. Some O and Cl have also changed sites. Around the vacancy, 1 of the surface's own O has changed site. That state's energy includes this, on which the methods can differ much. Its own record lists a doubt.", "r²SCAN+rVV10": 9.14, "HSE06-D3(BJ)": 9.26, "rev-vdW-DF2": 8.49, "RPBE": 6.85, "ωB97M-V": 9.23}, {"member": "fluorinated monoclinic HfO₂(-111), with 18.3 F per nm²", "note": "[surface] + 3 C₂H₆ → [vacancy] + HfF(C₂H₅)₃ + 3 HF. It starts from a rebuilt surface, 1.19 eV below the prepared one in r²SCAN+rVV10, in which the Hf atom has already come out onto the surface, 6.3 Å from its site, and has 6 F as neighbours. An O and an F have also traded sites 8 Å from that atom, which gives 0.2 eV of that gain. The whole face can rebuild to a lower form. Its own record lists a doubt.", "r²SCAN+rVV10": 10.25, "HSE06-D3(BJ)": 9.72, "rev-vdW-DF2": 9.47, "RPBE": 8.5, "ωB97M-V": 10.18}], "agreement": {"margin": 0.03, "all methods but RPBE": {"on_each_member's_sign": {"agree": 3, "disagree": 0}, "on_each_pair's_order": {"agree": 3, "disagree": 0}}, "all methods": {"on_each_member's_sign": {"agree": 3, "disagree": 0}, "on_each_pair's_order": {"agree": 3, "disagree": 0}}, "HSE06-D3(BJ) against r²SCAN+rVV10": {"on_each_member's_sign": {"agree": 3, "disagree": 0}, "on_each_pair's_order": {"agree": 3, "disagree": 0}, "mean_difference": -0.337, "mean_absolute_difference_as_percent_of_the_mean_size": 4.0, "mean_absolute_difference_in_changes_between_members_as_percent_of_their_mean_size": 25.2}, "rev-vdW-DF2 against r²SCAN+rVV10": {"on_each_member's_sign": {"agree": 3, "disagree": 0}, "on_each_pair's_order": {"agree": 3, "disagree": 0}, "mean_difference": -0.837, "mean_absolute_difference_as_percent_of_the_mean_size": 8.0, "mean_absolute_difference_in_changes_between_members_as_percent_of_their_mean_size": 15.0}, "ωB97M-V against r²SCAN+rVV10": {"on_each_member's_sign": {"agree": 3, "disagree": 0}, "on_each_pair's_order": {"agree": 3, "disagree": 0}, "mean_difference": 0.0, "mean_absolute_difference_as_percent_of_the_mean_size": 0.6, "mean_absolute_difference_in_changes_between_members_as_percent_of_their_mean_size": 5.6}, "RPBE against r²SCAN+rVV10": {"on_each_member's_sign": {"agree": 3, "disagree": 0}, "on_each_pair's_order": {"agree": 3, "disagree": 0}, "mean_difference": -2.2, "mean_absolute_difference_as_percent_of_the_mean_size": 21.0, "mean_absolute_difference_in_changes_between_members_as_percent_of_their_mean_size": 28.3}}}, {"quantity": "the energy to take up the last ligand from another reagent, in eV", "methods_and_checks": ["A model of a step in thermal atomic layer etching. Materials and reagents are varied systematically, so this pair needn't be a known or workable etch. Each value is the energy of its equation's right side less the left, so a large positive one is a very unfavourable step. What isn't in square brackets is a gas. Each gas is the one written molecule, though some would condense or form dimers, as those of Al and Ga do strongly. Plane-wave PAW DFT, with no zero-point terms. Learned potentials proposed the structures, r²SCAN+rVV10 converged them, and any other method is a single point on those. RPBE has no dispersion term, so can put a state that dispersion binds, as it does a large adsorbed molecule, far too high. This sort missed our check against the temperatures at which chlorosilanes and TiCl₄ begin to etch fluoride powders, which tests only an order. Over 17 cases, the energy of an atom's whole removal from one flat face in r²SCAN+rVV10 put 28 of 38 like pairs (74%) in the measured order, where the mark was 75% and chance gives 50%. Those cases rest on seven slabs, and no other ligand or sort of surface was tested. With two or more ligands on the atom, one search alone can miss a far lower form. "], "members": [{"member": "amorphous HfO₂ with 6.7 F per nm²", "note": "[Hf with 2 C₂H₅] + Zn(C₂H₅)₂ → [Hf with 3 C₂H₅] + ZnF(C₂H₅). It starts from a rebuilt surface, 0.21 eV below the prepared one in r²SCAN+rVV10, in which the Hf atom has 5 F and 1 O as neighbours. An O and an F beside that atom have traded sites. With 2 C₂H₅, 1 of the surface's own O has changed site. That state's energy includes this, on which the methods can differ much. With 3 C₂H₅, a ligand is mainly bonded to a neighbouring Hf atom. By a learned potential, the surface with 3 C₂H₅ on its Hf atom and 3 F fewer is metastable by about 0.5 eV. The whole face can rebuild to a lower form. Its own record lists a doubt.", "r²SCAN+rVV10": 1.41, "HSE06-D3(BJ)": 1.24, "rev-vdW-DF2": 1.4, "RPBE": 1.67, "ωB97M-V": 1.37}, {"member": "fluorinated monoclinic HfO₂(-111), with 18.3 F per nm²", "note": "[Hf with 2 C₂H₅] + Zn(C₂H₅)₂ → [Hf with 3 C₂H₅] + ZnF(C₂H₅). It starts from a rebuilt surface, 1.19 eV below the prepared one in r²SCAN+rVV10, in which the Hf atom has already come out onto the surface, 6.3 Å from its site, and has 6 F as neighbours. An O and an F have also traded sites 8 Å from that atom, which gives 0.2 eV of that gain. With 2 C₂H₅, a form with a ligand on a neighbouring atom may lie lower. With 2 C₂H₅, 1 of the surface's own O has changed site. That state's energy includes this, on which the methods can differ much. With 2 C₂H₅, the Hf atom has moved 6.4 Å from its place in the rebuilt surface. With 3 C₂H₅, a form with a ligand on a neighbouring atom may lie lower. With 3 C₂H₅, 1 of the surface's own O has changed site. That state's energy includes this, on which the methods can differ much. With 3 C₂H₅, the Hf atom has moved 6.4 Å from its place in the rebuilt surface. The whole face can rebuild to a lower form. Its own record lists a doubt.", "r²SCAN+rVV10": 1.34, "HSE06-D3(BJ)": 1.22, "rev-vdW-DF2": 1.27, "ωB97M-V": 1.31}]}, {"quantity": "the energy of the whole removal from this site by that reagent, in eV", "methods_and_checks": ["A model of a step in thermal atomic layer etching. Materials and reagents are varied systematically, so this pair needn't be a known or workable etch. Each value is the energy of its equation's right side less the left, so a large positive one is a very unfavourable step. What isn't in square brackets is a gas. Each gas is the one written molecule, though some would condense or form dimers, as those of Al and Ga do strongly. Plane-wave PAW DFT, with no zero-point terms. Learned potentials proposed the structures, r²SCAN+rVV10 converged them, and any other method is a single point on those. RPBE has no dispersion term, so can put a state that dispersion binds, as it does a large adsorbed molecule, far too high. This sort missed our check against the temperatures at which chlorosilanes and TiCl₄ begin to etch fluoride powders, which tests only an order. Over 17 cases, the energy of an atom's whole removal from one flat face in r²SCAN+rVV10 put 28 of 38 like pairs (74%) in the measured order, where the mark was 75% and chance gives 50%. Those cases rest on seven slabs, and no other ligand or sort of surface was tested. With two or more ligands on the atom, one search alone can miss a far lower form. "], "members": [{"member": "amorphous HfO₂ with 6.7 F per nm²", "note": "[surface] + 3 Zn(C₂H₅)₂ → [vacancy] + HfF(C₂H₅)₃ + 3 ZnF(C₂H₅). It starts from a rebuilt surface, 0.21 eV below the prepared one in r²SCAN+rVV10, in which the Hf atom has 5 F and 1 O as neighbours. An O and an F beside that atom have traded sites. Around the vacancy, 1 of the surface's own O has changed site. That state's energy includes this, on which the methods can differ much. The whole face can rebuild to a lower form. Its own record lists a doubt.", "r²SCAN+rVV10": 8.04, "HSE06-D3(BJ)": 7.75, "rev-vdW-DF2": 7.12, "RPBE": 5.6, "ωB97M-V": 8.19}, {"member": "fluorinated monoclinic HfO₂(-111), with 18.3 F per nm²", "note": "[surface] + 3 Zn(C₂H₅)₂ → [vacancy] + HfF(C₂H₅)₃ + 3 ZnF(C₂H₅). It starts from a rebuilt surface, 1.19 eV below the prepared one in r²SCAN+rVV10, in which the Hf atom has already come out onto the surface, 6.3 Å from its site, and has 6 F as neighbours. An O and an F have also traded sites 8 Å from that atom, which gives 0.2 eV of that gain. The whole face can rebuild to a lower form. Its own record lists a doubt.", "r²SCAN+rVV10": 6.29, "HSE06-D3(BJ)": 6.07, "rev-vdW-DF2": 5.67, "RPBE": 4.65, "ωB97M-V": 6.4}], "agreement": {"margin": 0.03, "all methods but RPBE": {"on_each_member's_sign": {"agree": 2, "disagree": 0}, "on_each_pair's_order": {"agree": 1, "disagree": 0}}, "all methods": {"on_each_member's_sign": {"agree": 2, "disagree": 0}, "on_each_pair's_order": {"agree": 1, "disagree": 0}}, "HSE06-D3(BJ) against r²SCAN+rVV10": {"on_each_member's_sign": {"agree": 2, "disagree": 0}, "on_each_pair's_order": {"agree": 1, "disagree": 0}, "mean_difference": -0.255, "mean_absolute_difference_as_percent_of_the_mean_size": 3.6, "mean_absolute_difference_in_changes_between_members_as_percent_of_their_mean_size": 4.0}, "rev-vdW-DF2 against r²SCAN+rVV10": {"on_each_member's_sign": {"agree": 2, "disagree": 0}, "on_each_pair's_order": {"agree": 1, "disagree": 0}, "mean_difference": -0.77, "mean_absolute_difference_as_percent_of_the_mean_size": 10.7, "mean_absolute_difference_in_changes_between_members_as_percent_of_their_mean_size": 17.1}, "ωB97M-V against r²SCAN+rVV10": {"on_each_member's_sign": {"agree": 2, "disagree": 0}, "on_each_pair's_order": {"agree": 1, "disagree": 0}, "mean_difference": 0.13, "mean_absolute_difference_as_percent_of_the_mean_size": 1.8, "mean_absolute_difference_in_changes_between_members_as_percent_of_their_mean_size": 2.3}, "RPBE against r²SCAN+rVV10": {"on_each_member's_sign": {"agree": 2, "disagree": 0}, "on_each_pair's_order": {"agree": 1, "disagree": 0}, "mean_difference": -2.04, "mean_absolute_difference_as_percent_of_the_mean_size": 28.5, "mean_absolute_difference_in_changes_between_members_as_percent_of_their_mean_size": 45.7}}}]}